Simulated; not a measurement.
{"property": "XPS core-level shifts at a defect", "host": "zinc-blende CdTe", "formula": "CdTe", "space_group": "F-43m", "defect": "Hf on a site of Cd", "symbol": "Hf_Cd(+2)", "charge": 2, "series": ["Core-level shifts of the host's atoms around a guest on a site of Cd in zinc-blende CdTe"], "method": "Every value is calculated by DFT, and not measured, in the plane-wave PAW program VASP 6.6.1. The cell has 216 sites, on a lattice from r²SCAN in our DFT code, with one mean-value k-point, a cutoff of 320 eV and the PAW files Cd, Hf_sv_GW and Te_GW. The start is the lowest state of this charge in an earlier search of many sites, shapes and spins, in r²SCAN and HSE06. Its relaxation is in the meta-GGA r²SCAN, as a closed shell. That state's bonds, charges and core levels are used to choose at most three atoms, within 5.5 Å of the defect. On that structure, r²SCAN, the screened hybrid HSE06 and the GGA PBEsol give each one's binding energy as the difference of two total energies (ΔSCF), without and with a whole core hole. Its electron leaves the cell, the valence electrons relax, and the atoms and the other core electrons are held. The hole has no spin, and there is no spin–orbit coupling. Such an energy holds a constant of the PAW file, so only its shift is given, from a reference in the same supercell. Our own code aligns each cell with the perfect one by its far atoms' core levels, and takes out the potential of a charged defect's images, as Kumagai and Oba's point charges (Phys. Rev. B 89, 195205) in the crystal's calculated static permittivity. Bader charges are from critic2, with the smooth valence density summed in the whole density's basins, so they can differ from all-electron ones. The warm-ups start from neutral atoms' density, which in a charged cell draws a harmless warning from VASP's mixer (BRMIX).", "definitions": "A positive shift is to a higher binding energy. It's that between two peaks of one sample, with one Fermi level, in the limit of few defects. A defect that moves the Fermi level also moves all the peaks together, which isn't counted. A charged defect's own potential is counted, with no screening by free carriers or by a nearby defect of the other sign. The initial-state part is from the Kohn–Sham core level in the ground state, and the screening part is the rest, which is negative where the electrons screen the hole better than at the reference. The final state is the one that an SCF with a closed shell reached, and there are no satellites, widths or intensities. Few atoms lie beside a dilute defect, so a shift doesn't show that its peak could be seen. A small v is a vacancy.", "lab_check": "This method missed its lab check, whose mark was a mean miss of 25%. On 36 shifts of a host's atom with one or two known bonds changed, r²SCAN's mean miss was 0.63 eV, or 56% of the measured shifts' mean size (59% in HSE06 and 52% in PBEsol). Of the 34 that were measured at 0.3 eV or more, it gave 33 the right sign and 1 almost no shift, but it gave the smaller shift of Si–H in silicon the wrong sign. All are lines of O, C, Si, Ge or As, so no metal's line was checked, and none was measured at a lone defect in a bulk crystal. They are of the same bond at a surface, at an interface or in a film, where its strain, screening and charge differ. Our shift was too large in 13 of the 14 where our defect was charged (mostly O–H), and too small in 15 of the 22 where it was neutral. On 6 shifts between two forms of a guest, mostly in heavily doped or implanted samples, r²SCAN's mean miss was 2.55 eV (89%), with every sign right. Most of that miss is from two shifts in SiO₂ between forms of opposite charge, which it made about 2.5 times too large.", "known_error": "In our tests in r²SCAN, a cell about twice as large moved 35 shifts at 16 charged defects by a mean 0.02 eV (1.5% of their mean size) and at most 0.08, and 12 shifts at 6 neutral ones by a mean 0.04 eV (6%) and at most 0.15, at a deep defect in silicon. A cutoff of 600 eV with harder PAW files for the light elements moved 20 shifts by a mean 0.01 eV (0.7%). Like atoms' core levels in the perfect cells differ by up to 0.04 eV, and mostly by under 0.01, so a shift of under 0.1 eV means little. Searching 47 defects again, with three times the random moves, found a state that was over 0.1 eV lower at 5 of their 154 stable charges (3%), all in oxides.", "notes": ["Hf's own line isn't given, as this defect is the reference for Hf's other forms in this crystal."], "lines": [{"line": "Te 3d", "atom": "Te2", "which": "the Te whose bonds the defect changes most, or one of several such, which is on or near a site of its own, 2.8 Å from the nearest part of the defect", "neighbours_in_r²SCAN": "1 Hf at 2.75 Å and 3 Cd at 2.98 to 2.99 Å", "Bader_charge_in_r²SCAN_e": -0.78, "against": "the line of Te in the perfect crystal", "shift_eV": {"r²SCAN": 0.82, "HSE06": 0.86, "PBEsol": 0.72}, "agreement_between_methods": "The three methods agree on the sign. They span 0.14 eV, or 18% of their mean size.", "parts_in_r²SCAN_eV": {"initial_state": 0.75, "screening": 0.07}, "alignment_and_images_included_in_r²SCAN_eV": 0.39, "reference_sites_in_r²SCAN": [{"neighbours": "4 Cd at 2.84 Å", "Bader_charge_e": -0.6}]}, {"line": "Cd 3d", "atom": "Cd15", "which": "of the Cd at and around the defect, the one with the largest initial-state shift, which is on or near a site of its own, 4.7 Å from the nearest part of the defect", "neighbours_in_r²SCAN": "4 Te at 2.81 to 2.98 Å", "Bader_charge_in_r²SCAN_e": 0.6, "against": "the line of Cd in the perfect crystal", "shift_eV": {"r²SCAN": 0.57, "HSE06": 0.6, "PBEsol": 0.54}, "agreement_between_methods": "The three methods agree on the sign. They span 0.06 eV, or 11% of their mean size.", "parts_in_r²SCAN_eV": {"initial_state": 0.58, "screening": -0.01}, "alignment_and_images_included_in_r²SCAN_eV": 0.38, "reference_sites_in_r²SCAN": [{"neighbours": "4 Te at 2.84 Å", "Bader_charge_e": 0.6}]}], "structure_in_r²SCAN": {"shape": "One Hf lies on a 4-fold site of Cd, with 4 Te at 2.75 Å.", "largest_force_eV_per_Å": 0.03, "nearest_and_most_shifted_atoms": {"columns": "atom, x, y and z (Å from the defect's middle), Bader charge (e), and initial-state shift (eV; Cd 3d and Te 3d) from its own site in the perfect crystal, or for one of the defect's own atoms from its reference", "rows": ["Hf1 0.000 0.000 0.000 +1.72 –", "Te2 -1.588 1.590 -1.589 -0.78 +0.75", "Te3 -1.594 -1.589 1.586 -0.78 +0.75", "Te4 1.591 1.592 1.587 -0.78 +0.75", "Te5 1.586 -1.589 -1.595 -0.78 +0.75", "Cd6 0.077 -3.338 3.333 +0.60 +0.58", "Cd7 3.338 -0.077 3.334 +0.60 +0.58", "Cd8 3.336 -3.337 0.073 +0.60 +0.58", "Cd9 -0.081 3.341 3.335 +0.60 +0.58", "Cd10 -3.343 0.081 3.335 +0.60 +0.58", "Cd11 3.338 3.340 -0.084 +0.60 +0.58", "Cd12 -3.341 3.341 0.073 +0.60 +0.58", "Cd13 3.338 0.080 -3.344 +0.60 +0.58", "Cd14 -3.340 -0.078 -3.344 +0.60 +0.58", "Cd15 -0.081 -3.340 -3.345 +0.60 +0.58", "Cd16 -3.343 -3.342 -0.086 +0.60 +0.58"]}, "primitive_cell_Å": ["3.2787 -3.2787 0.0000", "-3.2787 0.0000 -3.2787", "3.2787 3.2787 0.0000"], "supercell_matrix": [[-3, -6, -3], [-3, 0, 3], [-3, 0, -3]], "nearest_image_Å": 19.7}, "run_times": ["r²SCAN relaxation in VASP, with core levels and a triplet's single point (216 atoms): 5,085 s on 16 vCPUs (AMD EPYC).", "r²SCAN relaxation of the perfect cell in VASP, with core levels (216 atoms): 1,719 s on 16 vCPUs (AMD EPYC).", "r²SCAN single point in VASP, and its Bader charges in critic2, 2 runs (216 atoms): 1,631 to 2,111 s each on 16 vCPUs (AMD EPYC).", "r²SCAN single points without a core hole and with each, in VASP, from a semilocal warm-up, 3 runs (216 atoms): 1,744 to 7,841 s each on 16 vCPUs (AMD EPYC, Intel Xeon).", "HSE06 single point without a core hole, in VASP, from a semilocal warm-up, 2 runs (216 atoms): 5,432 to 9,366 s each on 16 vCPUs (Intel Xeon).", "HSE06 single point with a core hole, in VASP, from a semilocal warm-up, 4 runs (216 atoms): 4,794 to 17,450 s each on 16 vCPUs (AMD EPYC, Intel Xeon).", "PBEsol single points without a core hole and with each, in VASP, from a semilocal warm-up, 3 runs (216 atoms): 1,318 to 2,704 s each on 16 vCPUs (AMD EPYC, Intel Xeon).", "PBEsol single point without a core hole, in VASP, from a semilocal warm-up (216 atoms): 646 s on 16 vCPUs (Intel Xeon)."]}